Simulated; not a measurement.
{"formula": "CaMg4Ga2", "space_group": "P4_2/mnm", "property": "orbital make-up of the electronic states", "method": {"name": "r²SCAN, with Löwdin's projections of the states", "program": "our DFT code", "known_error": "In our tests on 61 crystals, our DFT code and VASP agreed within 0.05 eV on a centre and 1 point on a share nine times in ten, but another choice of orbitals often changes a share by 10 to 60% of itself, and typically moves a centre by 0.1 eV, or by 0.3 for an early metal's d and 0.7 for a metal's p."}, "notes": ["Our DFT code projects the states on free atoms' orbitals, made orthogonal by Löwdin's method, and our own script averages over energy, so counts and shares are approximate.", "A shell's centre is the mean energy of the middle 80% of its filled states, over all its element's atoms, and its marks are the means around their 10% and 90% points. Its count includes its share of the bonds, so a formally empty shell has one too.", "Energies are from the Fermi level, and states are counted down to −17 eV. A shell may have gaps between its marks, so its centre is a mean and needn't be a level. Weight in a distant band can pull a mark far out, and the centre too.", "Densities of states are of both spins, and are converged to about 5%, except beside narrow peaks and in dips. Those at the Fermi level are averaged over about 0.1 eV, so beside a steep edge they take in its tail.", "The rest of the states lies in shells that aren't named, such as most elements' outer s, or in no orbital, as between the atoms. Most metals' empty p shells aren't projected on, so their neighbours' counts and shares take in part of that weight.", "The empty d shell of Ca is projected on for the shares, and not for the counts.", "The d shell of Ca is wide enough to take in part of the neighbours' states, so its weight at the Fermi level can be too high."], "values": {"filled_shells": {"Ga 4s": {"electrons_per_atom": 1.7, "centre_eV": -6.24, "lower_mark_eV": -7.6, "upper_mark_eV": -2.5}, "Ga 4p": {"electrons_per_atom": 3.8, "centre_eV": -1.92, "lower_mark_eV": -4.1, "upper_mark_eV": -0.4}}, "states_at_the_fermi_level_per_eV_per_atom": 0.44, "mean_states_per_eV_per_atom_in_ranges_from_the_fermi_level": {"−1.5 to 0 eV": 0.44, "−0.3 to 0 eV": 0.41, "0 to 0.3 eV": 0.4, "0 to 1.5 eV": 0.34}, "shares_at_the_fermi_level_percent": {"Ga 4p": 54, "Ca 3d": 14, "Ga 4s": 3, "the rest": 29}, "states_at_the_fermi_level_per_eV_per_atom_of_its_element": {"Ca 3d": 0.42, "Ga 4s": 0.044, "Ga 4p": 0.84}}, "structure": {"cell": {"a": 8.366, "c": 4.502}, "sites": [["Ca", "2a", 0, 0, 0], ["Mg", "8i", 0.1629, 0.5908, 0], ["Ga", "4f", 0.2795, 0.2795, 0]], "relaxed_in": "r²SCAN", "starting_structure": "a calculated one from the Alexandria database"}, "ground_state": {"method": "r²SCAN", "program": "our DFT code", "energy_above_hull_meV_per_atom": 16, "magnetic_order": "none"}, "notes_on_the_results": {"notes": ["Within 1.5 eV of the Fermi level the density of states, per eV and atom and averaged over about 0.1 eV, is highest (0.58) at −0.60 eV. Within 1.5 eV of the Fermi level it is lowest (0.29) at +1.15 eV."]}, "run_times": {"this_property": ["Our DFT code, r²SCAN single point with density of states, 2 runs (14 atoms, 200 k-points, 960-point k-mesh for the density of states): 19 to 22 s each on 16 vCPUs (AMD EPYC).", "Of these, the runs added for the analysis of the shells (methods run: r²SCAN) used 5.9 vCPU-minutes.", "Of these, the runs added for the analysis of the Fermi level (methods run: r²SCAN) used 5.1 vCPU-minutes.", "A calculation may also rest on runs that weren't added for it."]}}